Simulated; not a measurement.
{"formula": "Sc8RhIn3", "space_group": "P6_3mc", "property": "relaxed structure and formation energy", "method": {"name": "r²SCAN", "program": "dft", "known_error": "On alloys and other crystals with few anions or none in our tests, it missed measured formation enthalpies by 0.05 eV per atom and volumes by 1.5% on average. Its competing phases and elements may have used any of our builds. Put on one zero, their energies agreed within 0.13 meV per atom in nine of ten, but about one magnetic run in fifty ended in another state."}, "notes": ["A learned potential took the relaxation's first steps, and DFT finished it. No distortion of lower symmetry was looked for, except any that an order of spins or orbitals brings, so the crystal may be unstable against one.", "The hull is built from a list of measured and predicted phases of these elements, in the same method. Most of those were relaxed by a learned potential and then loosely by DFT, which in a few left the potential's cell as it was.", "In our tests the cohesive energies of 22 transition metals missed by 0.4 eV per atom on average, and a compound carries its elements' errors in proportion.", "The states at the Fermi level are averaged over about 0.1 eV.", "A label such as Sc1 counts that element's sites, in the structure's order.", "The formation energy is relative to hcp Sc (ferromagnetic in r²SCAN, unlike the real metal; the moments lower that metal by about 40 meV per Sc atom), fcc Rh and tetragonal In.", "Our list of phases has no other structure of this formula, so none was compared."], "values": {"formation_energy_eV_per_atom": -0.551, "energy_above_hull_meV_per_atom": 0, "cohesive_energy_eV_per_atom": 4.29, "band_gap_eV": 0.0, "states_at_fermi_level_per_eV_per_atom": 0.24, "unenhanced_sommerfeld_coefficient_mJ_per_K2_per_mol_of_atoms": 0.58, "density_g_per_cm3": 4.98, "volume_Å3_per_atom": 22.4, "magnetic_order": "none", "dimensions_of_bonding": 3, "is_polar": true, "nearest_neighbours_Å": {"Sc–Rh": 2.6, "Sc–In": 2.9}, "neighbours": {"Sc1": "6 In (3 at 3.19 and 3 at 3.22 Å) and 8 Sc (2 at 3.24, 3 at 3.34 and 3 at 3.49 Å)", "Sc2": "1 Rh at 2.60 Å, 3 In at 3.00 Å and 9 Sc (6 at 3.39 and 3 at 3.44 Å)", "Sc3": "1 Rh at 2.67 Å, 4 In (2 at 2.90, 1 at 3.07 and 1 at 3.44 Å) and 7 Sc at 3.11 to 3.49 Å [distorted anticuboctahedron]", "Sc4": "1 Rh at 2.76 Å, 4 In (2 at 3.10 and 2 at 3.52 Å) and 8 Sc at 3.11 to 3.39 Å", "Rh": "7 Sc (1 at 2.60, 3 at 2.67 and 3 at 2.76 Å)", "In": "11 Sc at 2.90 to 3.52 Å"}, "lowest_mixture_of_other_formulas": [{"formula": "Sc2In", "space_group": "P6_3/mmc", "share_of_atoms": 0.5, "formation_energy_eV_per_atom": -0.477, "structure_is_from": "the Materials Project"}, {"formula": "Sc3In", "space_group": "P6_3/mmc", "share_of_atoms": 0.333, "formation_energy_eV_per_atom": -0.382, "structure_is_from": "the Materials Project"}, {"formula": "ScRh", "space_group": "Pm-3m", "share_of_atoms": 0.167, "formation_energy_eV_per_atom": -1.075, "structure_is_from": "the Materials Project"}], "energy_above_that_mixture_meV_per_atom": -7}, "structure": {"cell": {"a": 9.783, "c": 6.487}, "sites": [["Sc", "2a", 0, 0, 0], ["Sc", "2b", "1/3", "2/3", 0.1139], ["Sc", "6c", 0.1773, 0.8227, 0.7744], ["Sc", "6c", 0.4722, 0.5278, 0.4912], ["Rh", "2b", "1/3", "2/3", 0.7132], ["In", "6c", 0.1634, 0.8366, 0.2458]], "relaxed_in": "r²SCAN", "before_relaxation": {"source": "a guess, made by putting other elements into another crystal's structure, and relaxing or resizing it with learned potentials", "space_group": "P6_3mc", "cell": {"a": 9.813, "c": 6.447}, "sites": [["Sc", "2a", 0, 0, 0], ["Sc", "2b", "1/3", "2/3", 0.1087], ["Sc", "6c", 0.1777, 0.8223, 0.7694], ["Sc", "6c", 0.474, 0.526, 0.4841], ["Rh", "2b", "1/3", "2/3", 0.7033], ["In", "6c", 0.1642, 0.8358, 0.2422]]}}, "notes_on_the_results": {"notes": ["The relaxed crystal is itself among the listed phases, one built by analogy with a form of Lu₈CoIn₃.", "No lower state came from starting with parallel or opposed spins."]}, "run_times": {"relaxation_and_ground_state": ["The learned potential PET-MAD, first guess at the structure, which DFT may not use (24 atoms): 8 s on 4 vCPUs (Intel Xeon).", "r²SCAN single point, 2 runs (24 atoms): 45 s (96 k-points, light settings) and 1.8 min (36 k-points, spin-polarised) on 4 vCPUs (Intel Xeon).", "r²SCAN single point, 7 runs: from 14 s (24 atoms, 200 k-points) to 97 s (48 atoms, 48 k-points, spin-polarised, light settings) on 16 vCPUs, summing to 6.0 min.", "r²SCAN relaxation (24 atoms, 96 k-points, 5 steps): 27 s on 16 vCPUs (Intel Xeon).", "r²SCAN single point with band energies, 4 runs (24 atoms, 96 k-points): from 14 s (bands at 6 k-points) to 70 s (bands at 165 k-points) on 16 vCPUs, summing to 2.4 min.", "Together these used 2.5 vCPU-hours."]}}